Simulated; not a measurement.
{"formula": "Pb2MgWO6", "space_group": "Fm-3m", "property": "relaxed structure and formation energy", "method": {"name": "r²SCAN", "program": "dft", "known_error": "On oxides and halides in our tests, it missed measured formation enthalpies by 0.07 eV per atom and volumes by 1% on average. Its competing phases and elements may have used any of our builds. Put on one zero, their energies agreed within 0.13 meV per atom in nine of ten, but about one magnetic run in fifty ended in another state."}, "notes": ["A learned potential took the relaxation's first steps, and DFT finished it. No distortion of lower symmetry was looked for, except any that an order of spins or orbitals brings, so the crystal may be unstable against one.", "The values with spin–orbit coupling rest on a further run, with no atom moved. All the others leave it out. In our tests on four compounds of Pb, formation energies lay 0.12 eV per atom below measured enthalpies on average without the coupling, and 0.03 below with it.", "The hull is built from a list of measured and predicted phases of these elements, in the same method. Most of those were relaxed by a learned potential and then loosely by DFT, which in a few left the potential's cell as it was.", "In our tests the cohesive energies of 22 transition metals missed by 0.4 eV per atom on average, and a compound carries its elements' errors in proportion.", "Without spin–orbit coupling, which lowers free atoms of Tl, Pb, Bi and Po, the cohesive energy is too high.", "The formation energy is relative to fcc Pb, hcp Mg, bcc W and O₂ molecules.", "A real form can lie above another if it is made at high pressure or temperature. DFT can also misrank two forms, as r²SCAN puts rutile above anatase, and hcp Co above bcc.", "The gap in r²SCAN is typically 20 to 30% too narrow, by our tests."], "values": {"formation_energy_eV_per_atom": -2.085, "energy_above_hull_meV_per_atom": 16, "cohesive_energy_eV_per_atom": 5.32, "band_gap_eV": 2.81, "gap_is_direct": false, "least_direct_gap_eV": 3.06, "density_g_per_cm3": 9.42, "volume_Å3_per_atom": 12.66, "magnetic_order": "none", "formation_energy_with_spin_orbit_eV_per_atom": -2.009, "band_gap_with_spin_orbit_eV": 2.72, "least_direct_gap_with_spin_orbit_eV": 2.84, "dimensions_of_bonding": 3, "is_polar": false, "nearest_neighbours_Å": {"W–O": 1.92, "Mg–O": 2.07, "Pb–O": 2.82}, "neighbours": {"Pb": "12 O at 2.82 Å [PbO₁₂ cuboctahedron]", "Mg": "6 O at 2.07 Å [MgO₆ octahedron]", "W": "6 O at 1.92 Å [WO₆ octahedron]", "O": "1 W at 1.92 Å, 1 Mg at 2.07 Å and 4 Pb at 2.82 Å"}, "shortest_distances_of_other_pairs_Å": {"Pb–Mg": 3.45, "Pb–W": 3.45, "Pb–Pb": 3.99, "Mg–W": 3.99}, "lowest_mixture_of_other_formulas": [{"formula": "Pb3WO6", "space_group": "Pna2_1", "share_of_atoms": 0.5, "formation_energy_eV_per_atom": -1.753, "structure_is_by_analogy": true}, {"formula": "PbWO4", "space_group": "I4_1/a", "share_of_atoms": 0.3, "formation_energy_eV_per_atom": -2.085, "structure_is_from": "the Materials Project"}, {"formula": "MgO", "space_group": "Fm-3m", "share_of_atoms": 0.2, "formation_energy_eV_per_atom": -2.973, "structure_is_from": "the Materials Project"}], "energy_above_that_mixture_meV_per_atom": 12}, "measured": ["Measured on Pb2MgWO6 (C2221): density 9190 kg/m³, or 9.19 g/cm³.", "Measured on Pb2MgWO6 (C2221): density 9190 kg/m³.", "Measured on MgPb2WO6 (Pnma): volume 12.90 Å³/atom (diffraction)."], "structure": {"cell": {"a": 7.971}, "sites": [["Pb", "8c", 0.25, 0.25, 0.25], ["Mg", "4a", 0, 0, 0], ["W", "4b", 0.5, 0.5, 0.5], ["O", "24e", 0.2591, 0, 0]], "relaxed_in": "r²SCAN", "before_relaxation": {"source": "a calculated one from the Materials Project", "space_group": "Fm-3m", "cell": {"a": 8.085}, "sites": [["Pb", "8c", 0.25, 0.25, 0.25], ["Mg", "4a", 0, 0, 0], ["W", "4b", 0.5, 0.5, 0.5], ["O", "24e", 0.2583, 0, 0]]}}, "notes_on_the_results": {"notes": ["Through its 12 O, Pb shares faces with 6 Pb, 4 Mg and 4 W, and corners with 12 Pb. Through its 6 O, Mg shares faces with 8 Pb, and corners with 6 W. Through its 6 O, W shares faces with 8 Pb, and corners with 6 Mg.", "The crystal lies 16 meV per atom above another structure of this formula, a measured one (COD 1001662) in space group Pnma. That structure has a formation energy of −2.101 eV per atom and 13.0 Å³ per atom, and is listed with 40 atoms in its primitive cell. On its own mesh of k-points, that structure's gap is 2.8 eV in r²SCAN.", "The relaxed crystal is itself among the listed phases, one from the Materials Project, and the Materials Project or the COD lists a sample in its space group.", "No moments survive from a start with parallel spins.", "The band gap is indirect, from X to Γ. The least direct gap lies at Γ."]}, "run_times": {"relaxation_and_ground_state": ["r²SCAN single point, 3 runs (10 atoms): from 3 s (4×4×4 k-mesh, spin-polarised) to 4 s (7×7×7 k-mesh) on 4 vCPUs (AMD EPYC), summing to 10 s.", "r²SCAN relaxation (10 atoms, 4×4×4 k-mesh, 5 steps): 6 s on 4 vCPUs (Intel Xeon 6975P-C).", "r²SCAN single point with band energies, 2 runs (10 atoms, 4×4×4 k-mesh): 3 s (bands at 33 k-points) and 3 s (bands at 10 k-points) on 4 vCPUs (AMD EPYC 9R45).", "r²SCAN+SOC single point with band energies (10 atoms, 4×4×4 k-mesh, bands at 7 k-points): 9 s on 4 vCPUs (Intel Xeon Platinum 8488C).", "Together these used 2.1 vCPU-minutes."]}}